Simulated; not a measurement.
{"formula": "Fe2As3P", "space_group": "Pm", "property": "refractive index and optical absorption", "method": {"name": "r²SCAN by independent particles, moved to HSE06's gap, without excitons, local fields, phonons or spin–orbit coupling", "program": "dft"}, "notes": ["The onsets share the error of HSE06's gap. In our tests on eight compounds of Cr, Fe, Co or Ni without moments, HSE06's gap was always wider than the measured one, by 0.5 to 2.3 eV, about as much as it lay above plain r²SCAN's.", "Coordinates of k are in the reciprocal axes of the conventional cell.", "The remaining notes are on the crystal's structure and ground state.", "r²SCAN puts the magnetic metals Cr, Fe and Co too low in energy beside many of their compounds, so one that has been made can seem unstable, most of all where that element is among its competing phases."], "caution": "Some of these results are doubtful; see the notes after them.", "values": {"refractive_index_at_long_wavelengths": 4.01, "electronic_permittivity": 16.1, "refractive_index_at_589_nm": 4.86, "refractive_index_at_589_nm_by_polarisation": {"along b": 4.49, "at 3° from a": 4.74, "nearly perpendicular to the ab plane": 5.33}, "birefringence_at_long_wavelengths": 0.262, "birefringence_at_589_nm": 0.844, "abbe_number": null, "onset_of_direct_absorption_at_1_per_μm_eV": 1.79, "onset_above_band_gap_eV": 0.55, "onset_of_direct_absorption_at_10_per_μm_eV": 2.13, "direct_absorption_at_589_nm_per_μm": 8.4, "efficiency_of_an_ideal_solar_cell_0.5_μm_thick_by_direct_absorption_percent": 16.8}, "structure": {"cell": {"a": 5.172, "b": 2.836, "c": 5.887, "beta": 90.7}, "sites": [["Fe", "1a", 0, 0, 0], ["Fe", "1b", 0.4813, 0.5, 0.4846], ["As", "1a", 0.165, 0, 0.6317], ["As", "1a", 0.808, 0, 0.3565], ["As", "1b", 0.6578, 0.5, 0.8638], ["P", "1b", 0.3063, 0.5, 0.1313]], "relaxed_in": "r²SCAN", "starting_structure": "a calculated one from the Open Quantum Materials Database"}, "ground_state": {"method": "r²SCAN", "program": "dft", "energy_above_hull_meV_per_atom": 26, "magnetic_order": "none"}, "notes_on_the_results": {"notes": ["The shift to HSE06's gap, of 1.08 eV, is probably set by d or f levels. It would then be false for the other transitions, and this spectrum far from the real one.", "Every transition is moved up by 1.08 eV, which makes the least direct gap 1.79 eV, as in HSE06. The band gap in HSE06 is 1.24 eV, and without phonons nothing is absorbed between the two.", "The transition across r²SCAN's least direct gap, at a point near k = (0.01, 0.27, −0.22), is weak: its Kane energy 2|p|²/m is 0.07 eV, as a mean over polarisations. The first transition at that point whose mean Kane energy is 1 eV or more lies 1.75 eV higher.", "Some polarisation reaches 1 per μm at 1.79 eV, and at 2.03 eV all of them do, a spread of 0.24 eV. The first polarisation lies along c and the last along a, 87° apart.", "Up to 9 eV, the mean ε₂, smoothed by 0.1 eV, has a peak of 34 at 4.5 eV.", "Light of 589 nm lies above the direct gap, so the index there is the real part of a complex one, which we haven't tested and which can change fast with the wavelength. The mean index doesn't rise from 656 nm to 486, where it is 4.68 and 4.58, so it has no Abbe number.", "Sunlight (AM1.5G) offers 37.9 mA/cm² above the band gap of 1.24 eV, of which a film 500 nm thick on a mirror, with no reflection at its front, absorbs 19.6 by direct transitions. With only the radiative loss of a perfect absorber with that gap, a film's efficiency would be 16.8%. With so indirect a gap a real film also absorbs with a phonon's help, as silicon does, and could be far more efficient. That is as uncertain as the absorption near the edge.", "The shift exceeds the gap that it corrects, so the strength of the absorption near the edge is uncertain.", "If this gap lies between the filled and the empty d levels of Fe, HSE06 may overstate it, since in pyrite it sets such levels over 1 eV farther apart than GW does (Zhang and Jiang, 2021, Front. Chem. 9, 747972). The onsets would then be too high, and the index too low.", "The remaining notes are on the crystal's structure and ground state.", "In r²SCAN, a gap as narrow as this crystal's is often half the real one, or less."], "on_the_method": {"known_error": "In our test on pyrite, in which so large a shift was set by d levels, this method put the edge of absorption over 1 eV too high."}}, "run_times": {"this_property": ["HSE06 single point with band energies (6 atoms, 200 k-points, bands at 9 k-points): 24 s on 16 vCPUs (AMD EPYC).", "r²SCAN single point with independent-particle optics (6 atoms, 360 k-points, 180-point k-mesh for the optics, 71 bands, k·p interpolation between the k-points): 48 s on 4 vCPUs (AMD EPYC).", "r²SCAN single point with independent-particle optics (6 atoms, 360 k-points, 1 k-point for the optics, 19 empty bands): 35 s on 4 vCPUs (AMD EPYC).", "Together these used 12 vCPU-minutes."]}}